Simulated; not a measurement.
{"formula": "BaTiO3", "space_group": "P6_3/mmc", "property": "point defect", "of": {"defect": "Nb on Ti's site", "site": ["Ti", "2a", 0, 0, 0]}, "method": {"name": "DD-RSH-CAM supercell at one k-point, with the atoms held where r²SCAN left them after a search in PBEsol, and corrected for its size", "program": "Our DFT code for the hybrid's energies, with VASP 6.6.1 for the search and the defect's orbitals, our DFT code for the band gap and the permittivities, and pydefect 0.10.1 for the correction", "known_error": "Seventeen donors' levels were 0.19 eV from measured ones on average, but the six deeper than 0.1 eV were 0.4 off and the worst 1.7. Those checks against measurement, and any on this hybrid's levels in the notes, took its energies from VASP, and weren't repeated with our DFT code's, which are used here."}, "notes": ["Only the nearest neighbours are listed, so longer bonds may be left out.", "The remaining notes are on the crystal's structure and ground state.", "The crystal lies 8 meV per atom above another structure of this formula, a measured one (COD 9016624) in space group R3m.", "A real form can lie above another if it is made at high pressure or temperature. DFT can also misrank two forms, as r²SCAN puts rutile above anatase, and hcp Co above bcc.", "The gap in r²SCAN is typically 20 to 30% too narrow, by our tests."], "caution": "Some of these results are doubtful; see the notes after them.", "values": {"host_band_gap_eV": 4.28, "stable_charges": [1, 0], "further_charges_may_be_stable": true, "transition_levels": [{"charges": "+1/0", "above_valence_band_eV": 4.11, "below_conduction_band_eV": 0.17}]}, "structure": {"cell": {"a": 5.727, "c": 13.954}, "sites": [["Ba", "2b", 0, 0, 0.25], ["Ba", "4f", "1/3", "2/3", 0.097], ["Ti", "2a", 0, 0, 0], ["Ti", "4f", "1/3", "2/3", 0.6537], ["O", "6h", 0.5179, 0.0358, 0.25], ["O", "12k", 0.1652, 0.3304, 0.5806]], "relaxed_in": "r²SCAN", "starting_structure": "a measured one from the Crystallography Open Database"}, "ground_state": {"method": "r²SCAN", "program": "our DFT code", "energy_above_hull_meV_per_atom": 8, "magnetic_order": "none"}, "notes_on_the_results": {"notes": ["The perfect crystal gains by a distortion that a defect or a carrier set off in another calculation, so it is probably unstable at 0 K, and these numbers are for the undistorted form.", "Charges from +1 to −1 were calculated, in a supercell of 90 atoms whose images lie 9.9 Å apart. There, at one mean-value k-point, away from Γ, VASP relaxed ten defect structures with PBEsol, and then, with r²SCAN, the best at each charge that the defect held. A relaxation stops, often at its first step in the second functional, once it is predicted to gain under 4 meV more in the first or 8 meV in the second, and that gain is counted. One that runs out of steps may have up to 50 meV left. The size correction (after Kumagai and Oba) uses a static permittivity taken as 121 to over 200 by axis. In our DFT code's perturbation theory with r²SCAN a polar vibration is imaginary, at 123i cm⁻¹, so the crystal has no static permittivity of its own, and that vibration is taken as real and very soft. Of two sites it is on the one that is lowest at a charge of +1, by 0.11 eV in PBEsol. Its other charges were started only there, and on another site its levels may differ.", "VASP then ran DD-RSH-CAM on two of the defect's structures and on the perfect cell, with the atoms held. Those are the states that were stable in r²SCAN or might become so, with any other spin that lay lowest in PBEsol but that neither of the two could hold, and the hybrid hasn't tested any other charge. The valence-band top is the perfect cell's highest level, moved by r²SCAN's step from its k-point to the true top, and the gap of 4.3 eV is DD-RSH-CAM's by our DFT code. DD-RSH-CAM's share of exact exchange falls from 100% at short range to 18% at long range, which is the inverse of the crystal's electronic permittivity, and is half way between at 0.3 Å. Where a band edge is made of d levels whose shell isn't full, DD-RSH-CAM's gap can be far too wide: by 1 to 3 eV in the monoxides from MnO to NiO (Liu et al., 2020, J. Phys.: Condens. Matter 32, 015502). In our tests it is 0.7 eV too wide in TiO₂, whose shell is empty, and in LiCoO₂, whose cobalt has no moment, it is 6.5 eV where HSE06 gives 4.2. Our DFT code then ran each of VASP's DD-RSH-CAM supercells again, with its own PAW files, starting from VASP's spins, and sought no other spin. The hybrid's energies and forces, the potentials for its size corrections and the perfect cell's levels are all our DFT code's. VASP's runs give only the shapes and heights of the defect's orbitals, which decide whether a state counts, and the atoms' shares of the spin.", "As the Fermi level rises through the gap, the defect's charge goes from +1 to 0. (+1/0) lies 4.11 eV above the valence-band top and 0.17 eV below the conduction-band bottom. No negative state was found to be stable in the gap (but no starting structure put a second electron into the first one's distortion).", "Counting from the valence-band top, the study from r²SCAN's energies, in HSE06's gap of 3.3 eV, has (+1/0) at 3.31 eV. That puts (+1/0) 0.01 eV below HSE06's conduction-band bottom. That study's energy at a charge of 0 isn't plain r²SCAN's, whose self-interaction tends to spread a carrier. The trapped electron's energy is taken from its orbital, as calculated in the same structure without that carrier. Not all of that study's levels are settled. That study's figures are by VASP.", "At a charge of +1, it has 6 O at 2.01 Å, where Ti had 6 O at 1.99 Å. At a charge of 0, with one unpaired electron and 68% of the atoms' spin on two Ti, it has 6 O at 2.01 Å, where Ti had 6 O at 1.99 Å.", "At a charge of 0, DD-RSH-CAM leaves a force of 1.3 eV/Å, net of any in the perfect cell, on an atom, so that state might gain up to some tenths of an eV by relaxing.", "Where Nb has a partly filled d or f shell, its levels are less sure, since its structures and spins come from semilocal functionals, and a hybrid too can misplace such a shell. At a charge of −1 the extra electrons spread widely from each of the search's usual starting structures that settled in PBEsol, whose conduction band lies too low. So three distorted starting structures were relaxed again at a k-point where that band lies 0.19 eV higher. None gave a settled structure with those electrons localised in the gap. A DX centre isn't ruled out."]}, "run_times": {"this_property": ["Our DFT code, r²SCAN DFPT permittivity and Born charges with their ground state (30 atoms, 50 k-points, further k-points of its own for the field's response): 27 s on 16 vCPUs (AMD EPYC).", "Our DFT code, RPA@r²SCAN dielectric matrix at one q-point with its ground state (30 atoms, 4 k-points, 1,653 empty bands, 150 eV screening cutoff): 66 s on 16 vCPUs (AMD EPYC).", "Our DFT code, DD-RSH-CAM single point (30 atoms, 32 k-points): 1.7 min on 16 vCPUs (AMD EPYC).", "Our DFT code, r²SCAN single point (30 atoms, 32 k-points): 21 s on 4 vCPUs (Intel Xeon Platinum 8488C).", "Our DFT code, HSE06 single point (30 atoms, 32 k-points): 66 s on 16 vCPUs (AMD EPYC).", "Our DFT code, r²SCAN single point with band energies (30 atoms, 75 k-points, bands at 4 k-points): 23 s on 4 vCPUs (Intel Xeon 6975P-C).", "Our DFT code, r²SCAN DFPT Γ-point phonons, permittivity and Born charges with their ground state (30 atoms, 50 k-points, further k-points of its own for the field's response): 1.8 min on 16 vCPUs (AMD EPYC).", "pydefect, finite-size charge corrections, 15 runs: 2 to 4 s each on 4 vCPUs, summing to 35 s.", "Our DFT code, DD-RSH-CAM single point of a supercell, 3 runs (90 atoms, 1 k-point): from 7.5 min to 12 min on 4 vCPUs (Intel Xeon), summing to 30 min.", "Its runs, timed or not, include those on the perfect crystal, and the semilocal search for the defect's structures."]}}